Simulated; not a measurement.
{"formula": "Ba8Nb7O24", "space_group": "P3m1", "property": "band gap", "method": {"name": "HSE06, without phonons or spin–orbit coupling", "program": "dft", "known_error": "In our tests HSE06 and r²SCAN disagreed on which magnets are half-metals, as on Co₂MnSi and Co₂FeSi, and we have no test of one spin's gap against measurement."}, "notes": ["HSE06 exaggerates a metal's splitting of the spins, and can make a half-metal of one that really has no such gap, or no moments.", "The calculation keeps the crystal's symmetry, so it could miss a gap that needs orbitals or charges to order, or atoms to pair.", "An atomic sphere holds only a third to three quarters of a 4d or 5d ion's spin.", "The remaining notes are on the crystal's structure and ground state.", "Without a U, r²SCAN can turn an insulating oxide or halide with moments into a metal.", "r²SCAN can give a metal moments that are too large, or that the real one lacks, and can choose the wrong order."], "caution": "Some of these results are doubtful; see the notes after them.", "structure": {"cell": {"a": 5.858, "c": 19.001}, "sites": [["Ba", "1a", 0, 0, 0], ["Ba", "1a", 0, 0, 0.2234], ["Ba", "1a", 0, 0, 0.6032], ["Ba", "1b", "1/3", "2/3", 0.099], ["Ba", "1b", "1/3", "2/3", 0.487], ["Ba", "1b", "1/3", "2/3", 0.7192], ["Ba", "1c", "2/3", "1/3", 0.3511], ["Ba", "1c", "2/3", "1/3", 0.8641], ["Nb", "1a", 0, 0, 0.4146], ["Nb", "1a", 0, 0, 0.7925], ["Nb", "1b", "1/3", "2/3", 0.291], ["Nb", "1b", "1/3", "2/3", 0.919], ["Nb", "1c", "2/3", "1/3", 0.1576], ["Nb", "1c", "2/3", "1/3", 0.5352], ["Nb", "1c", "2/3", "1/3", 0.6683], ["O", "3d", 0.1641, 0.8359, 0.8435], ["O", "3d", 0.1674, 0.8326, 0.3551], ["O", "3d", 0.49, 0.51, 0.968], ["O", "3d", 0.4968, 0.5032, 0.2345], ["O", "3d", 0.505, 0.495, 0.6016], ["O", "3d", 0.8296, 0.1704, 0.114], ["O", "3d", 0.8362, 0.1638, 0.4759], ["O", "3d", 0.837, 0.163, 0.7247]], "relaxed_in": "r²SCAN", "starting_structure": "a calculated one from the Materials Project"}, "values": {"band_gap_eV": 0.0, "gap_of_one_spin_eV": 1.06, "sizes_of_the_largest_moments_within_atomic_spheres_μB": {"Nb": 0.28}}, "ground_state": {"method": "r²SCAN", "program": "dft", "energy_above_hull_meV_per_atom": 32, "band_gap_eV": 0.0, "magnetic_order": "ferromagnetic", "kind_of_order_is_decided_in_this_method": false}, "notes_on_the_results": {"notes": ["It is a half-metal in HSE06: the minority spin has a gap of 1.06 eV, with the Fermi level about 0.9 eV above the gap's lower edge.", "In r²SCAN it isn't a half-metal.", "HSE06's run for the gap ends with other moments than the ground state's: the net moment per formula unit goes from 0.37 to 1.00 μB.", "The remaining notes are on the crystal's structure and ground state.", "The magnetic order is undecided, since the lowest states are too close to rank with confidence.", "The ground state's Fermi level lies about 1.2 eV above a gap of about 1.9 eV, with 3 electrons between them for every 39 atoms."]}, "run_times": {"this_property": ["HSE06 single point with band energies, 2 runs (39 atoms, 36 k-points, bands at 4 k-points, spin-polarised): 9.0 to 12 min each on 32 vCPUs (AMD EPYC).", "PBEsol+U single point, 2 runs (39 atoms, 9 k-points, spin-polarised): 18 to 60 s each on 4 vCPUs.", "PBEsol+U search for the lowest filling of the orbitals (39 atoms, 9 k-points, spin-polarised, light settings): 6.4 min on 4 vCPUs (Intel Xeon 6975P-C).", "Together these used 12 vCPU-hours."]}}